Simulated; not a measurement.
{"formula": "Bi2B8O15", "space_group": "P2_1", "property": "band gap", "method": {"name": "HSE06, without phonons or spin–orbit coupling, but for the values that name the coupling", "program": "dft", "known_error": "In our tests on 56 compounds of Tl, Pb or Bi, HSE06 without spin–orbit coupling missed the measured gap by 0.5 eV on average, and was usually too wide."}, "notes": ["The change that spin–orbit coupling makes to the gap is from HSE06 made self-consistent with it.", "HSE06's band edges weren't searched for again with the coupling, so its gap with that may really be narrower.", "In our tests on 16 gaps under 4 eV, HSE06 with the coupling was 0.2 eV narrower than measured on average, and it can be 1 eV narrower in an ionic crystal.", "Coordinates of k are in the reciprocal axes of the conventional cell."], "caution": "The crystal's structure or ground state is in some doubt; see the notes after the results.", "values": {"band_gap_eV": 5.88, "gap_type": "indirect", "valence_top_at": "zone-boundary point k = (0.5, 0, −0.5)", "conduction_bottom_at": "zone-boundary point k = (0, 0, 0.5)", "least_direct_gap_eV": 6.21, "least_direct_gap_at": "zone-boundary point k = (0.5, 0, −0.5)", "band_gap_with_spin_orbit_eV": 5.22, "least_direct_gap_with_spin_orbit_eV": 5.42}, "structure": {"cell": {"a": 4.324, "b": 22.235, "c": 6.489, "beta": 105.02}, "sites": [["Bi", "2a", 0.112, 0, 0.3948], ["Bi", "2a", 0.3243, 0.1366, 0.165], ["B", "2a", 0.0442, 0.3204, 0.2809], ["B", "2a", 0.0658, 0.2944, 0.9301], ["B", "2a", 0.072, 0.1385, 0.5827], ["B", "2a", 0.1153, 0.2513, 0.588], ["B", "2a", 0.1876, 0.8861, 0.0107], ["B", "2a", 0.216, 0.4979, 0.2349], ["B", "2a", 0.349, 0.6354, 0.2017], ["B", "2a", 0.3632, 0.9958, 0.9821], ["O", "2a", 0.0867, 0.3063, 0.4884], ["O", "2a", 0.0995, 0.096, 0.4169], ["O", "2a", 0.1048, 0.1987, 0.4852], ["O", "2a", 0.1109, 0.0021, 0.7825], ["O", "2a", 0.1124, 0.8441, 0.1482], ["O", "2a", 0.1177, 0.8723, 0.7951], ["O", "2a", 0.1543, 0.2522, 0.8064], ["O", "2a", 0.1601, 0.2838, 0.1468], ["O", "2a", 0.1728, 0.641, 0.9963], ["O", "2a", 0.2435, 0.6344, 0.3805], ["O", "2a", 0.3251, 0.1304, 0.7819], ["O", "2a", 0.3209, 0.4971, 0.0551], ["O", "2a", 0.3242, 0.9378, 0.0918], ["O", "2a", 0.3392, 0.0405, 0.1433], ["O", "2a", 0.3933, 0.4944, 0.4403]], "relaxed_in": "r²SCAN", "starting_structure": "a calculated one from the Materials Project"}, "ground_state": {"method": "r²SCAN", "program": "dft", "energy_above_hull_meV_per_atom": 10, "band_gap_eV": 5.06, "band_gap_with_spin_orbit_eV": 4.41, "magnetic_order": "none"}, "notes_on_the_results": {"notes": ["The remaining notes are on the crystal's structure and ground state.", "The ground state's band edges weren't searched for again with spin–orbit coupling, so its gap with that may be too wide."]}, "run_times": {"this_property": ["HSE06 single point with band energies (50 atoms, 12 k-points, bands at 7 k-points): 81 s on 32 vCPUs (AMD EPYC).", "HSE06 single point with band energies (50 atoms, 10 k-points, bands at 3 k-points): 98 s on 16 vCPUs (AMD EPYC).", "HSE06+SOC single point with band energies (50 atoms, 10 k-points, bands at 3 k-points): 28 min on 8 vCPUs (AMD EPYC).", "Together these used 4.8 vCPU-hours."]}}